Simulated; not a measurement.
{"formula": "Na2W2O7", "space_group": "Cmce", "property": "relaxed structure and ground state", "method": {"name": "r²SCAN+D4", "program": "dft", "in_general": "The crystal is relaxed with density functional theory in a plane-wave PAW code, using r²SCAN+D4, with spin. That is r²SCAN, a meta-GGA functional, with the D4 correction for dispersion forces. DFT starts from a learned potential's guess (PET-MAD or PET-OMat) where that lies near the starting structure, and from the starting structure too where the guess goes far. A few collinear magnetic orders are tried wherever a moment survives, and the relaxation keeps the starting symmetry unless such an order lowers it. All this is at 0 K, for perfectly ordered crystals, without zero-point energy, spin–orbit coupling or a Hubbard U. D4 adds an attraction between pairs of atoms, whose strength goes by their elements, their numbers of neighbours and their estimated charges, and a term for triples. For many elements the pairs' strength can change abruptly with the number of neighbours, which put steps of up to 40 meV per atom in the energies of their measured crystals as we scaled the cells. Such steps turned up with Be, Na, Mg, K, Ca, Cr, Mn, Fe, Co, Ni, Rb, Sr, Tc, Ru, Pd, In, Sn, Cs, Ba, Eu, Re, Os, Tl and Pb, though seldom with some of them. Smaller ones, of up to about 7 meV per atom, also turned up with some of the other elements, most often Mo and W."}, "notes": ["The dispersion term of r²SCAN+D4 can change abruptly with an atom's number of neighbours. As we scaled measured crystals' cells, this put steps of up to 18 meV per atom in the energies of some with Na. We didn't check this crystal or its elements' references for such a step. One could make its cell and energy wrong."], "values": {"volume_Å3_per_atom": 14.17, "density_g_per_cm3": 5.6, "formation_energy_eV_per_atom": -2.353, "band_gap_eV": 4.35, "least_direct_gap_eV": 4.37, "magnetic_order": "none"}, "structure": {"cell": {"a": 7.205, "b": 11.816, "c": 14.652}, "sites": [["Na", "8d", 0.252, 0, 0], ["Na", "8f", 0, 0.1708, 0.344], ["W", "8e", 0.25, 0.4129, 0.25], ["W", "8f", 0, 0.2479, 0.5844], ["O", "8f", 0, 0.1223, 0.0271], ["O", "8f", 0, 0.1254, 0.7817], ["O", "8f", 0, 0.1391, 0.5016], ["O", "16g", 0.2016, 0.0056, 0.3392], ["O", "16g", 0.2029, 0.2346, 0.6554]], "relaxed_in": "r²SCAN+D4", "starting_structure": "a measured one from the Crystallography Open Database", "before_relaxation": {"space_group": "Cmce", "cell": {"a": 7.216, "b": 11.899, "c": 14.716}, "sites": [["Na", "8d", 0.2493, 0, 0], ["Na", "8f", 0, 0.1741, 0.3443], ["W", "8e", 0.25, 0.4139, 0.25], ["W", "8f", 0, 0.2469, 0.5854], ["O", "8f", 0, 0.1245, 0.0289], ["O", "8f", 0, 0.1256, 0.7816], ["O", "8f", 0, 0.141, 0.5019], ["O", "16g", 0.1991, 0.0073, 0.3361], ["O", "16g", 0.2042, 0.2323, 0.6554]]}}, "measured": ["Measured at an unlisted temperature: a = 7.216 Å, b = 11.899 Å and c = 14.716 Å (Okada et al., Acta Crystallographica B 31, 1200, 1975; COD 2106575). The relaxed volume is 1.3% smaller. In the measured cell, the relaxed fractional coordinates put every atom within 0.06 Å of its measured place."], "notes_on_the_results": {"notes": ["Relaxed Na₂W₂O₇: space group Cmce, 44 atoms in the primitive cell, 14.17 Å³ per atom, 5.60 g/cm³", "Neighbours: Na1 has 6 O (2 at 2.35, 2 at 2.38 and 2 at 2.43 Å) [NaO₆ octahedron, angles 79 to 107°]. Na2 has 6 O at 2.34 to 2.57 Å. W1 has 6 O (2 at 1.74, 2 at 1.91 and 2 at 2.25 Å) [WO₆ octahedron, uneven bonds, angles 79 to 102°]. W2 has 4 O (1 at 1.75, 1 at 1.77 and 2 at 1.80 Å) [WO₄ tetrahedron]. O1 and O4 have 1 W at 1.74 to 1.75 Å and 2 Na at 2.35 to 2.43 Å. O2 has 2 W at 1.91 Å (140° apart) and 1 Na at 2.57 Å. O3 has 1 W at 1.77 Å and 3 Na (1 at 2.34 and 2 at 2.43 Å). O5 has 2 W at 1.80 and 2.25 Å and 1 Na at 2.41 Å. The shortest Na–Na distance is 3.53 Å, W–W 3.57 Å and Na–W 3.64 Å.", "Formation energy: −2.353 eV per atom, from bcc Na (space group Im-3m), bcc W (space group Im-3m) and O₂ molecules.", "Magnetism: no moments survive from a start with parallel spins.", "Band gap (r²SCAN+D4): 4.35 eV, indirect, from a point near k = (0.66, 0, 0) to a point near k = (0.49, 0.04, 0.37). At their nearest, the two edges' k-points lie 0.22 Å⁻¹ apart. The least direct gap is 4.37 eV, at a point near k = (0.49, 0, 0.21). Here k is in the reciprocal axes of the conventional cell."]}, "run_times": {"this_calculation": ["The learned potential PET-MAD, first guess at the structure, which DFT may not use (44 atoms): 14 s on 4 vCPUs (AMD EPYC).", "r²SCAN+D4 single point, 2 runs (44 atoms): 13 s (16 k-points, spin-polarised) and 13 s (64 k-points) on 16 vCPUs (AMD EPYC).", "r²SCAN+D4 relaxation (44 atoms, 16 k-points, 6 steps): 14 s on 16 vCPUs (AMD EPYC).", "r²SCAN+D4 single point with band energies, 3 runs (44 atoms, 16 k-points): from 25 s (bands at 48 k-points) to 29 s (bands at 56 k-points) on 16 vCPUs, summing to 82 s.", "Together these used 33 vCPU-minutes."]}}